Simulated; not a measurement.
{"formula": "Hf3Si", "space_group": "I4/mmm", "property": "electric field gradients and quadrupole couplings", "method": {"name": "r²SCAN", "program": "dft", "known_error": "In our tests on 74 crystals, 83 quadrupole couplings of various elements lay typically 10% from the measured ones, and within 25% four times in five, though small ones can be far off."}, "notes": ["The gradients are for atoms at rest. Vzz is the tensor's principal value of largest size. A coupling is the size of eQVzz/h, for the isotope's tabulated quadrupole moment Q (Stone, IAEA, INDC(NDS)-0833, 2021). A site's number counts its element's sites in the structure's order.", "Spin–orbit coupling is left out, which can move the gradients at and beside Hf. In our tests it moved some heavy elements' by next to nothing, and Bi's in Bi₂Se₃ by over half."], "caution": "Some of these results are doubtful; see the notes after them.", "structure": {"cell": {"a": 4.135, "c": 9.158}, "sites": [["Hf", "2a", 0, 0, 0], ["Hf", "4d", 0, 0.5, 0.25], ["Si", "2b", 0, 0, 0.5]], "relaxed_in": "r²SCAN", "starting_structure": "a guess, made by putting other elements into a known structure and scaling its cell"}, "values": {"sites": {"Hf1": {"Vzz_1e21_V_per_m2": -46.8, "asymmetry": 0.0, "Vzz_axis": "along c", "isotope": "177Hf", "quadrupole_coupling_size_MHz": 3816, "highest_NQR_line_MHz": 818}, "Hf2": {"Vzz_1e21_V_per_m2": 5.6, "asymmetry": 0.0, "Vzz_axis": "along c", "isotope": "177Hf", "quadrupole_coupling_size_MHz": 456, "highest_NQR_line_MHz": 97.8}, "Si": {"Vzz_1e21_V_per_m2": 0.68, "asymmetry": 0.0}}}, "ground_state": {"method": "r²SCAN", "program": "dft", "energy_above_hull_meV_per_atom": 323, "magnetic_order": "none"}, "notes_on_the_results": {"notes": ["At Si, a coarser mesh of k-points may change the gradient by up to a quarter, or by 0.04 × 10²¹ V/m² where it is small.", "The remaining notes are on the crystal's structure and ground state.", "Another structure of this formula, one built by analogy with a form of Hf₃Ge, in space group P4_2/n, lies 284 meV per atom below the crystal."]}, "run_times": {"this_property": ["r²SCAN single point with electric field gradients (4 atoms, 12,800 k-points): 20 s on 16 vCPUs (AMD EPYC).", "r²SCAN single point with electric field gradients (4 atoms, 4,800 k-points): 31 s on 4 vCPUs (AMD EPYC).", "Together these used 7.4 vCPU-minutes."]}}